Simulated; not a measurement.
{"formula": "Ba2Co4Ge3As", "space_group": "Amm2", "property": "electric field gradients and quadrupole couplings", "method": {"name": "r²SCAN", "program": "dft", "known_error": "In our tests on 74 crystals, none a known magnet or with a U, 83 quadrupole couplings lay typically 10% from the measured ones, but small ones can be far off, and in four salts with nearly degenerate d orbitals Fe's Mössbauer splittings were mostly 1.6 to 3 times too large."}, "notes": ["The gradients are for atoms at rest. Vzz is the tensor's principal value of largest size. A coupling is the size of eQVzz/h, for the isotope's tabulated quadrupole moment Q (Stone, IAEA, INDC(NDS)-0833, 2021). A site's number counts its element's sites in the structure's order.", "The gradients are those of the magnetic state, whose order, uneven filling of the orbitals or slight distortion can give a site a gradient or an asymmetry that the structure's symmetry forbids. Where it makes a site's atoms differ, the largest is given. An NQR line leaves out the hyperfine field of that order, which would split it.", "The remaining notes are on the crystal's structure and ground state.", "r²SCAN puts the magnetic metals Cr, Fe and Co too low in energy beside many of their compounds, so one that has been made can seem unstable, most of all where that element is among its competing phases.", "r²SCAN can give a metal moments that are too large, or that the real one lacks, and can choose the wrong order."], "values": {"sites": {"Ba1": {"Vzz_1e21_V_per_m2": -9.35, "asymmetry": 0.34, "isotope": "137Ba", "quadrupole_coupling_size_MHz": 53.3, "highest_NQR_line_MHz": 27.2}, "Ba2": {"Vzz_1e21_V_per_m2": -8.96, "asymmetry": 0.07, "isotope": "137Ba", "quadrupole_coupling_size_MHz": 51.1, "highest_NQR_line_MHz": 25.6}, "Co": {"Vzz_1e21_V_per_m2": 1.69, "asymmetry": 0.62, "isotope": "59Co", "quadrupole_coupling_size_MHz": 17.2, "highest_NQR_line_MHz": 3.54}, "Ge1": {"Vzz_1e21_V_per_m2": 6.95, "asymmetry": 0.15, "isotope": "73Ge", "quadrupole_coupling_size_MHz": 33.0, "highest_NQR_line_MHz": 5.48}, "Ge2": {"Vzz_1e21_V_per_m2": 7.37, "asymmetry": 0.27, "isotope": "73Ge", "quadrupole_coupling_size_MHz": 34.9, "highest_NQR_line_MHz": 5.79}, "Ge3": {"Vzz_1e21_V_per_m2": 6.62, "asymmetry": 0.51, "isotope": "73Ge", "quadrupole_coupling_size_MHz": 31.4, "highest_NQR_line_MHz": 5.12}, "As": {"Vzz_1e21_V_per_m2": 3.66, "asymmetry": 0.04, "Vzz_axis": "along c", "isotope": "75As", "quadrupole_coupling_size_MHz": 27.5, "highest_NQR_line_MHz": 13.8}}}, "structure": {"cell": {"a": 5.71, "b": 5.773, "c": 12.304}, "sites": [["Ba", "2a", 0, 0, 0], ["Ba", "2b", 0.5, 0, 0.5016], ["Co", "8f", 0.2509, 0.247, 0.249], ["Ge", "2a", 0, 0, 0.3457], ["Ge", "2a", 0, 0, 0.655], ["Ge", "2b", 0.5, 0, 0.8432], ["As", "2b", 0.5, 0, 0.1529]], "relaxed_in": "r²SCAN", "starting_structure": "a calculated one, made by putting other elements into a structure from the Materials Project or the Crystallography Open Database and relaxing it with the learned potential PET-OMat"}, "ground_state": {"method": "r²SCAN", "program": "dft", "energy_above_hull_meV_per_atom": 71, "magnetic_order": "antiferromagnetic"}, "notes_on_the_results": {"notes": ["By Löwdin's projections, As's p orbital along the axis of Vzz holds 1.26 electrons, and the two across it 1.29 each on average. These counts move charge from anions to cations, so they compare only between sites with like neighbours, and to about 0.03 electron. In our tests an imbalance of under 0.2 electron followed the gradient poorly.", "At Ba1, Ba2, Co, Ge1, Ge2 and Ge3, a coarser mesh of k-points may change the gradient by up to a quarter, or by 0.04 × 10²¹ V/m² where it is small."]}, "run_times": {"this_property": ["r²SCAN single point with electric field gradients, 2 runs (20 atoms, spin-polarised): 3.3 min (216 k-points) and 8.2 min (486 k-points) on 16 vCPUs (AMD EPYC).", "r²SCAN single point (20 atoms, 252 k-points, spin-polarised): 4.2 min on 16 vCPUs (AMD EPYC).", "Together these used 4.2 vCPU-hours."]}}